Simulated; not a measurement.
{"property": "capture of carriers at a defect's level", "host": "wurtzite GaN", "formula": "GaN", "space_group": "P6_3mc", "defect": "P on a site of N next to a vacancy of Ga", "symbol": "P_N–v_Ga", "level": "(0/-1)", "method": "Every value is calculated by DFT, and not measured, in our plane-wave PAW DFT code. Each is under its method's name: the screened hybrid HSE06; DD-r²SCAN, which is r²SCAN with a share of 1/ε∞ = 0.184 of unscreened exact exchange; the middle-range hybrid HISS; or plain r²SCAN, whose gap is too narrow. The cell has 156 sites, on r²SCAN's lattice, with one mean-value k-point and smooth cutoffs centred on 480 eV (HSE06 and HISS) and 510 eV (DD-r²SCAN and r²SCAN). Each charge's start came from a search of many sites, shapes and spins in r²SCAN and HSE06, on an earlier build. HSE06 relaxed those starts. To find two states that a downhill path joins, one charge's structure is then given the other charge and relaxed. Each method relaxed both states at those spins, and followed each along the line through the minima, with closed shells kept unpolarised. Lower electronic states were searched for at both minima's structures, and not at the other points. The points take a looser SCF tolerance than the default, which moved a test's energy by under 0.2 meV. Where the carrier leaves its orbital on the defect, the difference of the two curves is extended as a straight line. Levels have Kumagai and Oba's correction (Phys. Rev. B 89, 195205), and count from that method's own band edges. The ions beyond the cell are added, as a second vibration that a point charge displaces, to the relaxation energies, Huang–Rhys factors, light, barriers and cross-sections. Cross-sections follow Alkauskas, Yan and Van de Walle (Phys. Rev. B 90, 075202), on each method's anharmonic curves. All take HSE06's electron–phonon coupling with the bands within 26 meV of the edge, uncorrected for the cell's charge, and a point charge's Sommerfeld factor at HSE06's harmonic mean mass. That analysis is by our own code. There is no spin–orbit coupling, dispersion term, vibrational entropy or narrowing of the gap by vibrations.", "lab_check": {"result": "This kind missed most of the marks that were set before it was compared with measurements. Only its levels passed. The figures are HSE06's, mostly for Si, Ge and GaN, and no gate oxide or silicon nitride was checked.", "levels": "Passed in HSE06 and DD-r²SCAN, and missed in the other two. 55 of 57 were found, and missed by 0.13 eV on average (10% of the gap), and by up to 0.67. DD-r²SCAN's missed by 0.13, HISS's by 0.18 and r²SCAN's by 0.28. Differences within a host missed by 0.14 eV, which is 90% of their mean size, though those over 0.2 eV had the right sign in 93% of pairs. The only three in oxides (Ga₂O₃ and ZnO) were all about 0.4 eV too shallow (34 to 71% of their depth). HSE06's gaps of GaN and AlN are 8% too narrow, and the other hybrids' 5 to 16% too wide. Oxides' gaps may be further off.", "relaxation_energies": "Missed. 20 were too large by 0.17 eV on average (53% of the measured mean), as an offset and not a factor, and the other hybrids' were larger still. In GaN about 0.07 eV of that comes from how the measured ones are defined. Changes within a host were good to 28%, and those over 0.1 eV had the right sign in 96% of pairs. Ten phonon energies were 37% too low, largely as they leave out the ions beyond the cell.", "light": "Missed. All 16 energies were too low, by 0.45 eV on average (17%; DD-r²SCAN's missed by 12% and HISS's by 11%) and by up to 1.3 in ZnO, though changes over 0.2 eV within a host all had the right sign. Ten widths in GaN were within 11% on average, but their order was unreliable.", "cross_sections": "Missed badly. 30 of 44 got a value. The 16 that release under three times their relaxation energy were off by a median factor of 10, and by up to 10⁵. The other 14 were off by a median factor of about 6,000, and by up to 10¹⁰ or more, nearly all too low, as were all 7 at attractive centres.", "barriers": "Missed. The cross-sections' own had a value for only 11, which missed by 0.02 eV on average, or as much as their size. Of the 16 classical barriers on the curves, 8 were under 0.1 eV, and the rest were 0.12 to 2.3 eV. So a high barrier or a small cross-section here doesn't show that the real capture is slow."}, "known_error": "A random sample, of 69 levels of 25 defects, was repeated in HSE06 in a cell about twice as large, at one k-point. In gaps over 2 eV the levels moved by 0.3% of the gap on average, the relaxation energies by 1.5% of their mean and the barriers by 5% of theirs. In narrower gaps those were 1.3%, 7% and 27%, the last mostly in a few cases. Cross-sections typically moved under twofold, but at worst by over 10⁵ (in Ge). By the later, fuller set of those repeats, about one in nine distances between the minima, and one in seven Huang–Rhys factors, moved by 10% or more. Searching 26 crossings in all coordinates changed their barriers by about 20% of their mean, and lowered 5 by over 0.1 eV. In a small cell, VASP's HSE06 repeated 172 sums of the two relaxation energies to 0.3% of their mean in the wider gaps, and to 0.5% in the narrower. In one more it ended in another electronic state, and was 55% higher. A barrier that rests on an extended curve is rough. Searching 61 defects again, with three times the random moves, found a lower state at 7 of their 183 stable charges (4%).", "definitions": "Q is the mass-weighted distance along the straight line from the higher charge's minimum (x = 0) to the lower's (x = 1). A charge's relaxation energy is its energy at the other's structure above its own minimum. Its phonon energy is from the cell's curvature along Q about that minimum, and its Huang–Rhys factor counts the phonons in its relaxation. A barrier on the curves is the least classical energy at which the two states meet, with the carrier at its band's edge. Tunnelling or a crossing off the line can make a real activation energy far lower, and a repulsive centre's field adds to it. Marcus's is (released − λ)²/4λ, for the mean relaxation energy λ, where the two are within twofold. A capture is inverted if it releases more than the final charge's relaxation energy. Light's energies are vertical ones, between the level and that band's edge. They're given where they lie in the gap and both charges keep the carrier on the defect, and don't show that it glows. A width is at half height, for a Gaussian. It takes one vibration along the line for all those in the cell, and so is narrower than they would give wherever soft and stiff ones both take part. A cross-section is for direct capture by many phonons alone, into one final structure, and is the coefficient over √(3kT/m), with the density-of-states mass. It leaves out capture through excited or hydrogen-like states, other vibrations, Auger capture and light, so a real one can be far larger. The carrier is taken to be in its band, though many oxides trap holes by themselves. A host's atom between the sites, with an empty site beside it, has sometimes just swung aside by about 1 Å, with its bonds whole. A small v is a vacancy.", "notes_with_values_in_HSE06_unless_they_name_another_method": ["Some of these results are doubtful; see the notes after them."], "band_gap_eV": {"HSE06": 3.21, "DD-r²SCAN": 3.69, "HISS": 4.06, "r²SCAN": 2.36}, "level_above_valence_band_eV": {"HSE06": 3.45, "DD-r²SCAN": 3.53, "HISS": 3.7, "r²SCAN": 2.69}, "distance_between_the_minima_u½Å": {"HSE06": 9.65, "DD-r²SCAN": 9.84, "HISS": 10.08, "r²SCAN": 9.51}, "longest_move_of_an_atom_Å": {"HSE06": 1.12, "DD-r²SCAN": 1.16, "HISS": 1.2, "r²SCAN": 1.11}, "part_of_each_relaxation_energy_from_ions_beyond_the_cell_eV": 0.14, "states": [{"charge": 0, "net_spin_μB": 1, "structure_in_HSE06": "One P lies on a 4-fold site of Ga, with 3 N at 1.76 to 1.79 Å. A 4-fold site of N is empty, 1.99 Å from the P.", "relaxation_energy_eV": {"HSE06": 2.23, "DD-r²SCAN": 2.12, "HISS": 2.27, "r²SCAN": 1.93}, "phonon_energy_meV": {"DD-r²SCAN": 41, "HISS": 44, "r²SCAN": 37}, "Huang_Rhys_factor": {"DD-r²SCAN": 50.0, "HISS": 50.0, "r²SCAN": 50.0}}, {"charge": -1, "net_spin_μB": 0, "structure_in_HSE06": "One P lies 0.92 Å from a 4-fold site of N, with 1 N at 1.95 Å and 3 Ga at 2.33 to 2.55 Å. A 4-fold site of Ga is empty, 1.09 Å from the P.", "relaxation_is_a_rough_one_from_an_extended_curve_in": "r²SCAN", "relaxation_energy_eV": {"DD-r²SCAN": 1.0, "HISS": 1.14, "r²SCAN": 2.55}, "phonon_energy_meV": {"DD-r²SCAN": 30, "HISS": 32, "r²SCAN": 29}, "Huang_Rhys_factor": {"DD-r²SCAN": 30.0, "HISS": 33.0, "r²SCAN": 85.0}}], "electron_capture": {"reaction": "P_N–v_Ga(0) + e⁻ → P_N–v_Ga(-1)", "centre": "neutral", "energy_released_eV": {"HSE06": -0.24, "DD-r²SCAN": 0.16, "HISS": 0.36, "r²SCAN": -0.33}, "barrier_rests_on_an_extended_curve_in": "DD-r²SCAN", "Marcus's_barrier_eV": {"HISS": 0.27, "r²SCAN": 0.74}, "absorbed_light_that_frees_the_carrier_eV": {"HSE06": 1.99, "DD-r²SCAN": 2.28, "HISS": 2.62, "r²SCAN": 1.6}}, "hole_capture": {"reaction": "P_N–v_Ga(-1) + h⁺ → P_N–v_Ga(0)", "centre": "attractive", "energy_released_eV": {"HSE06": 3.45, "DD-r²SCAN": 3.53, "HISS": 3.7, "r²SCAN": 2.69}, "barrier_on_the_curves_eV": {"DD-r²SCAN": "not found, as the level stops moving", "HISS": "not found, as too few points count"}, "Marcus's_barrier_eV": {"HISS": 0.59, "r²SCAN": 0.02}, "emitted_light_eV": {"HSE06": 1.22, "DD-r²SCAN": 1.41, "HISS": 1.44, "r²SCAN": 0.76}, "its_width_at_0_K_eV": {"DD-r²SCAN": 0.31, "r²SCAN": 0.31}}, "agreement_between_methods": {"the_level_lies": {"outside the gap": "HSE06 and r²SCAN", "in the gap's upper half": "DD-r²SCAN and HISS"}, "the_electron's_capture_is": {"not inverted": "DD-r²SCAN, HISS and r²SCAN"}, "the_hole's_capture_is": {"inverted": "DD-r²SCAN, HISS and r²SCAN"}, "range_of_λ_among_the_hybrids_as_percent_of_its_mean": 9}, "atoms_in_HSE06": {"orbital_that_takes_the_carrier": "By Löwdin's projections at x = 0.5 and one k-point, which can make like atoms differ, it has 23% on P1 (mostly p), 21% on Ga3 (mostly p) and 17% on N3 (mostly p), and 4% on the half of the atoms that is furthest from the defect.", "bonds_and_near_distances_that_change_most_Å_from_0_to_-1": ["N2–P1 1.770 → 2.738", "N3–P1 1.790 → 2.731", "Ga3–P1 3.186 → 2.340", "Ga2–P1 3.164 → 2.328", "Ga1–Ga2 2.679 → 3.345", "Ga1–P1 3.103 → 2.547"], "columns": "atom | place at x = 0, in Å from the defect's middle | move to x = 1, in Å | moments at x = 0 and 1, in μB | Bader charges likewise", "nearest_atoms": ["P1 | 0.81 0.47 0.33 | -0.75 -0.69 -0.48 | 0.06 0.00 | 1.91 -0.17", "Ga1 | -2.27 0.19 0.20 | -0.01 0.39 0.20 | 0.08 0.00 | 1.18 1.50", "N1 | 2.30 -0.31 -0.23 | -0.31 -0.16 -0.12 | 0.00 0.00 | -1.82 -1.58", "N2 | 0.89 2.15 -0.22 | -0.10 0.26 -0.18 | 0.01 0.00 | -1.82 -1.62", "N3 | 0.88 0.51 2.12 | -0.11 -0.08 0.29 | 0.02 0.00 | -1.80 -1.63", "Ga2 | -0.97 -2.15 0.32 | 0.28 -0.21 0.06 | 0.14 0.00 | 1.16 1.46", "Ga3 | -0.91 -0.44 -2.20 | 0.22 0.01 -0.16 | 0.24 0.00 | 1.13 1.45"]}, "host_crystal": {"primitive_cell_Å": ["3.1839 0.0000 0.0000", "-1.5920 2.7574 0.0000", "0.0000 0.0000 5.1846"], "supercell_matrix": [[3, -1, 1], [-2, -3, 2], [1, -2, -2]], "nearest_image_Å": 12.6, "means_over_directions_in_r²SCAN": {"optical_permittivity": 5.43, "static_permittivity": 9.95, "mean_longitudinal_optical_phonon_meV": 91}, "masses_of_one_band_and_valley_in_HSE06": {"electron": {"density_of_states": 0.2, "harmonic_mean": 0.2}, "hole": {"density_of_states": 1.4, "harmonic_mean": 0.51}}}, "notes_on_the_results": {"notes_with_values_in_HSE06_unless_they_name_another_method": ["The search for starts, in HSE06 or r²SCAN, met a state well under its own lowest P_N–v_Ga(0), at this charge or another, in which the host had rearranged further or another defect had formed. That state wasn't taken as a start.", "In P_N–v_Ga(0) an atom has taken another's site.", "The search for starts, in HSE06 or r²SCAN, met a state well under its own lowest P_N–v_Ga(-1), at this charge or another, in which the host had rearranged further or another defect had formed. That state wasn't taken as a start.", "At the other charge's structure P_N–v_Ga(-1) has a lower electronic state than the one whose values are given: by 0.14 eV in DD-r²SCAN (net spin 2 μB).", "In HSE06 and r²SCAN the level lies outside the gap, so one of the two charges would give up its carrier to a band.", "In HSE06 the two states didn't keep one localised orbital and their own minima along the line, so there are no curves.", "In DD-r²SCAN the level stops moving along the line before it reaches the valence band. An excited state, which an extended curve may follow, or other motions could still take it there, so this doesn't show that holes are captured slowly.", "In DD-r²SCAN the carrier moves to other atoms on the way to the valence band, and the curves follow it. Its first orbital might still reach the band.", "In DD-r²SCAN, HISS and r²SCAN the carrier changes its orbital on the defect between the minima. The curves keep to one orbital, so barriers beyond that change are less sure.", "In DD-r²SCAN and r²SCAN a second electron changes its orbital between the two states, so a real capture probably passes through an excited state.", "In DD-r²SCAN, HISS and r²SCAN a curve has a hump between the minima, so the straight line is a poor path, and its barriers, phonon energies and cross-sections may be far off."]}, "run_times": ["HSE06 relaxation and search for lower electronic states in our DFT code, 3 runs (155 atoms): 20 to 73 s each on one H100.", "HSE06 in our DFT code: both charges' relaxations, the points of both curves, and the searches for lower electronic states (155 atoms): 275 s on one H100.", "HSE06 relaxation of the perfect supercell, and band edges in the primitive cell, in our DFT code (156 atoms): 19 s on one H200.", "HSE06 electron–phonon couplings with the band edges in our DFT code (155 atoms): 60 s on one H100.", "DD-r²SCAN in our DFT code: both charges' relaxations, the points of both curves, and the searches for lower electronic states (155 atoms): 406 s on one H100.", "DD-r²SCAN relaxation of the perfect supercell, and band edges in the primitive cell, in our DFT code (156 atoms): 17 s on one H200.", "HISS in our DFT code: both charges' relaxations, the points of both curves, and the searches for lower electronic states (155 atoms): 368 s on one H100.", "HISS relaxation of the perfect supercell, and band edges in the primitive cell, in our DFT code (156 atoms): 28 s on one H200.", "r²SCAN in our DFT code: both charges' relaxations, the points of both curves, and the searches for lower electronic states (155 atoms): 1,297 s on 32 vCPUs (AMD EPYC 9755).", "r²SCAN relaxation of the perfect supercell, and band edges in the primitive cell, in our DFT code (156 atoms): 12 s on one H200."]}